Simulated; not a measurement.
{"formula": "Eu3Ga5", "space_group": "Cmcm", "property": "relaxed structure and formation energy", "method": {"name": "r²SCAN", "program": "dft", "known_error": "On alloys and other crystals with few anions or none in our tests, it missed measured formation enthalpies by 0.05 eV per atom and volumes by 1.5% on average. Its competing phases and elements may have used any of our builds. Put on one zero, their energies agreed within 0.13 meV per atom in nine of ten, but about one magnetic run in fifty ended in another state."}, "notes": ["The hull is built from a list of measured and predicted phases of these elements, in the same method. Most of those were relaxed by a learned potential and then loosely by DFT, which in a few left the potential's cell as it was.", "The states at the Fermi level are averaged over about 0.1 eV.", "A label such as Eu1 counts that element's sites, in the structure's order.", "r²SCAN puts Eu's filled 4f levels too high, which narrows the gap of a compound of divalent Eu or closes it, and its volume can be 5% too small.", "r²SCAN can choose the wrong magnetic order in a metal."], "structure": {"cell": {"a": 4.549, "b": 10.853, "c": 15.083}, "sites": [["Eu", "4c", 0, 0.1217, 0.25], ["Eu", "8f", 0, 0.4085, 0.1096], ["Ga", "4c", 0, 0.8262, 0.25], ["Ga", "8f", 0, 0.1162, 0.0328], ["Ga", "8f", 0, 0.2944, 0.5976]], "relaxed_in": "r²SCAN", "before_relaxation": {"source": "a measured one from the Crystallography Open Database", "space_group": "Amm2", "cell": {"a": 15.333, "b": 4.577, "c": 11.018}, "sites": [["Eu", "2a", 0, 0, 0], ["Eu", "2b", 0.5, 0, 0.247], ["Eu", "4c", 0.1373, 0, 0.725], ["Eu", "4c", 0.3535, 0, 0.543], ["Ga", "2a", 0, 0, 0.311], ["Ga", "2b", 0.5, 0, 0.964], ["Ga", "4c", 0.16, 0, 0.429], ["Ga", "4c", 0.223, 0, 0.018], ["Ga", "4c", 0.288, 0, 0.252], ["Ga", "4c", 0.359, 0, 0.841]]}}, "values": {"formation_energy_eV_per_atom": -0.62, "energy_above_hull_meV_per_atom": 0, "cohesive_energy_eV_per_atom": 3.21, "band_gap_eV": 0.0, "states_at_fermi_level_per_eV_per_atom": 0.54, "unenhanced_sommerfeld_coefficient_mJ_per_K2_per_mol_of_atoms": 1.27, "density_g_per_cm3": 7.18, "volume_Å3_per_atom": 23.27, "magnetic_order": "antiferromagnetic", "kind_of_order_is_decided_in_this_method": true, "net_moment_μB_per_formula_unit": 0.0, "dimensions_of_bonding": 3, "is_polar": false, "nearest_neighbours_Å": {"Ga–Ga": 2.65, "Eu–Ga": 3.14}, "neighbours": {"Eu1": "9 Ga at 3.18 to 3.36 Å and 6 Eu (2 at 3.76 and 4 at 3.87 Å)", "Eu2": "11 Ga at 3.14 to 3.40 Å and 4 Eu (1 at 3.76, 1 at 3.86 and 2 at 3.87 Å)", "Ga1": "2 Ga at 2.65 Å (121° apart) and 7 Eu (2 at 3.18, 1 at 3.21 and 4 at 3.23 Å)", "Ga2": "4 Ga (2 at 2.66, 1 at 2.71 and 1 at 2.76 Å) and 6 Eu at 3.14 to 3.40 Å", "Ga3": "4 Ga (1 at 2.65, 2 at 2.66 and 1 at 2.76 Å) and 6 Eu (2 at 3.17, 1 at 3.23 and 3 at 3.36 Å)"}, "lowest_mixture_of_other_formulas": [{"formula": "EuGa2", "space_group": "P6/mmm", "share_of_atoms": 0.75, "formation_energy_eV_per_atom": -0.638, "structure_is_from": "the Materials Project"}, {"formula": "EuGa", "space_group": "I4/mmm", "share_of_atoms": 0.25, "formation_energy_eV_per_atom": -0.549, "structure_is_by_analogy": true}], "energy_above_that_mixture_meV_per_atom": -4}, "measured": ["Measured at an unlisted temperature, in space group Amm2: a = 15.333 Å, b = 4.577 Å and c = 11.018 Å (Grin et al., Journal of the Less-Common Metals 136, 55, 1987; COD 1524452). The relaxed volume is 3.7% smaller. The relaxed crystal is more symmetric than the measured one: its cell's shape differs by strains of up to 0.6%, and its atoms are displaced by up to 0.18 Å.", "Measured on Eu3Ga5 (Amm2): volume 24.16 Å³/atom (diffraction)."], "notes_on_the_results": {"notes": ["DFT reaches this structure both by itself and after a learned potential has taken the relaxation's first steps. No distortion of lower symmetry was looked for, except any that an order of spins or orbitals brings, so the crystal may be unstable against one.", "The crystal's relaxation began in space group Amm2 with 16 atoms in the primitive cell, and ended within 0.03 Å of the higher symmetry of space group Cmcm.", "The formation energy is relative to distorted bcc Eu (antiferromagnetic in r²SCAN) and α-Ga.", "The EuGa in the mixture lies 5 meV per atom below a measured form, which is in space group P-1 (COD 8103654).", "Learned potentials relaxed some other structures of this formula and put them higher, and DFT didn't calculate them. The nearest is in space group Pnma, and is estimated to lie about 75 meV per atom higher.", "The relaxed crystal is itself among the listed phases, one from the Materials Project, and the Materials Project or the COD lists a sample in its space group."]}, "run_times": {"relaxation_and_ground_state": ["r²SCAN single point, 2 runs (16 atoms, spin-polarised): 46 s (24 k-points) and 52 s (30 k-points) on 4 vCPUs (AMD EPYC).", "r²SCAN single point, 21 runs (spin-polarised, light settings): from 25 s (16 atoms, 180 k-points) to 80 s (32 atoms, 90 k-points) on 16 vCPUs (AMD EPYC), summing to 14 min.", "r²SCAN relaxation, 7 runs (spin-polarised): from 31 s (16 atoms, 40 k-points, 4 steps) to 1.9 min (32 atoms, 60 k-points, 5 steps) on 16 vCPUs (AMD EPYC), summing to 8.6 min.", "r²SCAN single point with band energies (32 atoms, 144 k-points, bands at 96 k-points, spin-polarised): 3.1 min on 16 vCPUs (AMD EPYC).", "Together these used 6.8 vCPU-hours."]}}